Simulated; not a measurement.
{"step": "CoCp(CO)2* → Co(cyclo[CCHCHCHCH])(CO)2* + H*", "covered_by": "(Cp)*, 5 in the cell, or 3.4 a nm²", "abbreviations": {"Cp": "cyclopentadienyl, C5H5"}, "face": "CoSi₂(111)", "about": "Part of a network of reactions for the thermal atomic layer deposition of CoSi2 on itself. The slab was cut from the crystal at rev-vdW-DF2's lattice (a = 5.349 Å), and is 10.7 Å thick, with its lowest 50% of atoms held and Si outermost. In rev-vdW-DF2 it had the lowest surface energy of 18 endings of 9 low-index faces that aren't polar, each in its smallest cell, at chemical potentials midway between those of the film's equilibria with its two neighbouring solids. In rev-vdW-DF2's tests of this slab with Cl, CO and an adatom, a finer k-mesh than the energies' moved an energy of adsorption by up to 0.02 eV (1.6%), a wider cell (where the site was the same) by 0.01 eV (1.2%), and more held layers by 0.09 eV (7.5%), where the percentages are of those energies' mean size.", "method": "Plane-wave PAW DFT in our DFT code. rev-vdW-DF2 made the structures and vibrations, from starts that learned potentials proposed, and r²SCAN+rVV10, optB88-vdW and RPBE are single points on those structures. optB88-vdW is close kin to rev-vdW-DF2, so their agreement shows little. RPBE has no dispersion, so it binds large fragments too weakly, to the slab and to each other. A star marks what is adsorbed. Energies are electronic, with no zero-point energy unless they say so. PET-MAD ran with D3 dispersion. The slab is Co48Si96, with its lowest 72 atoms held, in a cell of 1.49 nm² by 30 Å, with a dipole correction. Its k-mesh is 2×2 shifted for structures and 3×3 shifted for energies, which are extrapolated from a Gaussian smearing of 0.2 eV. Each energy had a search for lower electronic states. rev-vdW-DF2's also tested for a magnet, and the other methods have spin only where it found one. In a bond or a structure the slab's atoms are marked (s) and the layer's (l), and z is from the slab's highest atom under the layer alone. Atoms count as bonded within 1.22 times the sum of their covalent radii plus 0.1 Å, and hollows of different stacking aren't told apart. Wavenumbers are with the slab held still, so by the reduced mass the stretch of a bond to one of its atoms is too low, by up to about half where that atom is much the lighter. The layer is held still too, so the stretch of a heavy atom's bond to one of its light atoms can be several times too low. The layer's copies are spectators, and whatever the equation names is added to them. Every structure has that same count, which stay whole on the slab but are arranged anew, and its energy is taken against the layer alone, as its own search arranged it, which needn't be the lowest way. What is added can squeeze the spectators into the rest of a small cell, which can cost more than on a wide face at this coverage. Only a metal atom that is added, bare or in a complex, may bond to spectators, and not if one of its ligands is their like. Any other bond to one counts as another species, and so as another step. Whether such a layer would form, or last at a process's temperature, isn't tested here. Each reactant and product is at its lowest found, in a cell of its own with the whole layer. But CoCp(CO)2* was sought by landing the free molecule, so a lower form may lie behind a barrier. A path may pass through such a form, and the values still count from the given one.", "the_layer_alone_in_rev-vdW-DF2": {"copies_by_their_bonds": {"C to 1 Si": 2, "C to 1 Co (×2); C to 1 Si": 2, "C to 1 Si (×3)": 1}}, "search": "The learned potential PET-MAD began 18 scans and 40 guesses with the bonds half made, tried tops in 112 further arrangements of the spectators, and refined the lowest. Another search began from a low pose of CoCp(CO)2* that DFT had relaxed. DFT tried only the lowest few paths, and a lower one may exist. Moves between sites, of the spectators too, are taken to be faster than the step.", "known_errors": ["Against 15 barriers of small molecules on Ru, Rh, Ir and NiAl, derived from measurements (three are those of functionals that match molecular beams, one of them RPBE), the mean absolute error was 0.41 eV (46% of the mean size) in rev-vdW-DF2, 0.50 (55%) in r²SCAN+rVV10, 0.35 (39%) in optB88-vdW and 0.16 (18%) in RPBE. On average rev-vdW-DF2 put the 7 from the gas 0.56 eV (77%) too low, the 5 splittings on the surface 0.29 eV (31%) too low and the 3 recombinations 0.28 eV (22%) too high. In rev-vdW-DF2, 29 differences between them of over 0.2 eV (0.87 on average) were 58% off, and 86% had the right sign. So rev-vdW-DF2 missed our pass mark (0.2 eV and 25%, with differences under 50% off and 85% right in sign). RPBE met it. Trends between faces are barely tested. No measured case had a halogen, a precursor or a large ligand, or was on Mo or a silicide.", "In all 26 whole reactions that were checked against tabulated enthalpies (of metal halides, carbonyls and RuO₄), all four methods put the way from the gaseous precursor to the film too far uphill, by a mean 1.6 to 1.9 eV a molecule (47% to 57% of the mean size). Their spread doesn't show this error, and how it's shared among the steps is unknown.", "That check is of clean faces. Among spectators only two values were checked, water's binding among O on Ru and CO's barrier to burning among O on Rh (with 0.44 of a layer, against the measured 0.5), and the mean absolute error was 0.18 eV (20% of the mean size) in rev-vdW-DF2, 0.33 (37%) in r²SCAN+rVV10, 0.18 (21%) in optB88-vdW and 0.27 (30%) in RPBE. These are too few for a pass.", "A lower arrangement may exist. A fragment that is no step's reactant has seldom had such a start.", "Of 161 random states and tops on covered faces, a search twice as long from another seed found one lower by over 0.1 eV for 29 (18%), by 1.12 eV at most, and only a higher one for 25. It found one for 1 of the 2 that had none.", "In 14 random cases with no spin in the narrower cells, VASP's r²SCAN+rVV10 gave the saddles' heights over their two ends within 0.008 eV of this program's on average (1.0% of their mean size), and 0.04 eV at worst."], "outcome": "The top is a saddle that was converged on DFT's forces, with a negative curvature along its mode. DFT relaxations from its two sides gave the structures before and after it. Those could stop at 0.05 eV/Å, so either may be a shelf and no true minimum.", "top_above_the_reactants_eV": {"covered": {"rev-vdW-DF2": 1.87, "r²SCAN+rVV10": 1.84, "optB88-vdW": 2.03, "RPBE": 3.49, "range": "1.65 eV, 72% of their mean size (0.19 eV without RPBE)"}, "clean": {"rev-vdW-DF2": 0.79, "r²SCAN+rVV10": 0.64, "optB88-vdW": 0.96, "RPBE": 1.02}}, "top_above_the_free_molecule_eV": {"covered": {"rev-vdW-DF2": 1.23, "r²SCAN+rVV10": 1.07, "optB88-vdW": 1.19, "RPBE": 3.92, "range": "2.85 eV, 154% of their mean size (0.16 eV without RPBE)", "signs": "agree"}, "clean": {"rev-vdW-DF2": -0.53, "r²SCAN+rVV10": -0.98, "optB88-vdW": -0.36, "RPBE": 1.07}}, "rise_of_the_top_from_the_clean_face_eV": {"rev-vdW-DF2": 1.76, "r²SCAN+rVV10": 2.05, "optB88-vdW": 1.55, "RPBE": 2.84, "range": "1.29 eV, 63% of their mean size (0.50 eV without RPBE)", "signs": "agree"}, "rates": {"about": "By transition-state theory, at kT/h over the highest in free energy of the top and the two sides, with no tunnelling, diffusion or count of equivalent paths. Where two fragments meet, a constant is per site, and is to be multiplied by both coverages. The adsorbate's atoms vibrate harmonically on a rigid slab, with imaginary modes and those under 50 cm⁻¹ raised to that, which understates the entropy of what is loosely bound. They leave out the layer's own vibrations and the entropy of its arrangements. The products apart have no energy here, so no rise to them is counted.", "°C": [200, 300, 400], "forward": {"rev-vdW-DF2_zero_point_change_to_the_top_eV": -0.19, "rev-vdW-DF2_prefactor_over_the_top_at_300_°C_per_s": "4.2e+09", "log10_rate_constant_per_s": {"rev-vdW-DF2": [-8.3, -5.2, -3.0], "r²SCAN+rVV10": [-7.9, -4.9, -2.7], "optB88-vdW": [-10.0, -6.6, -4.2], "RPBE": [-25.5, -19.4, -15.1], "range": [17.6, 14.5, 12.4], "range_without_RPBE": [2.1, 1.7, 1.5]}}, "from_the_gas": {"about": "Of an ideal gas that is trapped at every collision, and then either leaves or takes this step, on 15 sites a nm². It assumes a free way to where the path begins, which may be a ready hole in the layer, so the real chance may be orders of magnitude lower.", "collisions_per_site_and_s_at_10_Pa": [6000.0, 5500.0, 5000.0], "log10_chance_per_collision_if_the_way_in_is_free": {"rev-vdW-DF2": [-19.3, -17.2, -15.6], "r²SCAN+rVV10": [-17.5, -15.7, -14.4], "optB88-vdW": [-18.8, -16.8, -15.3], "RPBE": [-47.9, -40.8, -35.8], "range": [30.4, 25.1, 21.4], "range_without_RPBE": [1.8, 1.5, 1.2]}}}, "in_rev-vdW-DF2": {"apart": {"CoCp(CO)2*": "it lies clear of the slab"}, "along_the_path": {"before": {"eV_against_the_top_on_the_structures_mesh": -1.05, "parting_C2–H3_Å": 1.11, "bonded": "Co to 1 Co and 1 Si; C to 1 Si (×2); C to 1 Co and 1 Si; O to 1 Si"}, "top": {"eV_against_the_top_on_the_structures_mesh": 0.0, "parting_C2–H3_Å": 1.58, "bonded": "Co to 1 Co and 1 Si; C to 1 Si (×2); H to 1 Si; C to 1 Co and 1 Si; O to 1 Si"}, "after": {"eV_against_the_top_on_the_structures_mesh": -0.72, "parting_C2–H3_Å": 2.77, "bonded": "Co to 1 Co and 1 Si; C to 1 Si (×2); H to 1 Si; C to 1 Co and 1 Si; O to 1 Si"}}, "at_the_top": {"bonds_to_the_slab_Å": {"Co1–Si(s)": [2.44], "Co1–Co(s)": [2.68], "C2–Si(s)": [1.92], "H3–Si(s)": [1.78], "C10–Si(s)": [1.93], "C14–Co(s)": [1.84], "C14–Si(s)": [2.28], "O15–Si(s)": [1.82]}, "own_bonds_Å": {"Co1–C4": 2.16, "C2–C4": 1.45, "Co1–C6": 2.06, "C4–C6": 1.42, "Co1–C8": 2.19, "C6–C8": 1.41, "C2–C10": 1.56, "C8–C10": 1.5, "Co1–C12": 1.73, "C12–O13": 1.16, "Co1–C14": 1.79, "C14–O15": 1.28}, "bader_charge_e": -2.3, "bader_charges_e": {"Co1": 0.5, "C2": -0.65, "C4": -0.11, "C6": -0.1, "C8": -0.13, "C10": -0.57, "C12": 0.91, "O13": -1.14, "C14": 0.34, "O15": -1.3}, "work_function_eV": {"the_layer_alone": 4.11, "with_it": 4.16}, "wavenumbers_cm-1": "1163i 71 89 111 154 158 191 240 262 273 308 364 424 426 438 462 501 510 548 580 623 709 741 781 794 830 923 927 966 1000 1054 1064 1075 1085 1120 1157 1288 1340 1365 1400 1948 2819 3105 3159 3174", "to_the_nearest_spectators_Å": ["H9–H(l) 1.86", "H11–H(l) 1.89", "H5–H(l) 1.99"], "structure_Å": "Co1 0.00 0.00 2.02; C2 1.33 2.11 1.57; H3 2.16 3.41 1.23; C4 0.65 1.89 2.84; H5 -0.10 2.54 3.27; C6 1.20 0.76 3.51; H7 0.96 0.45 4.52; C8 2.10 0.13 2.62; H9 2.69 -0.73 2.93; C10 2.53 1.11 1.57; H11 3.42 1.68 1.93; C12 -0.77 -1.11 3.09; O13 -1.34 -1.81 3.83; C14 -1.60 0.36 1.29; O15 -2.84 0.28 1.61; Co(s) -0.96 0.49 -0.44; Si(s) 0.29 -1.44 0.07; Si(s) 0.40 2.35 -0.09; Si(s) 3.13 4.10 -0.09; Si(s) 3.15 0.48 -0.15; Si(s) -3.39 0.42 -0.12; H(l) 3.52 -1.89 1.74; H(l) 4.40 3.28 2.13; H(l) -0.35 4.49 2.96"}}, "notes": ["CoCp(CO)2* is bound differently on the clean face (Co to 1 Co and 1 Si; C to 1 Co), so the two faces' values are of unlike states.", "In RPBE the reactant lies above the free molecule at this structure, so barriers and rates from that state mean little there."], "notes_on_the_results": {"doubts": ["The top, with the layer, moves an atom of the slab by about 0.78 Å, so it doesn't simply lie on the face as that was cut."]}, "run_times": ["a search for a fragment's layers with the learned potential PET-MAD (244 atoms): 6,794 s on 16 vCPUs (AMD EPYC).", "anneals by molecular dynamics, and relaxations with a learned potential, and not DFT (194 atoms): 137 s on one shared H100.", "relaxations with a learned potential, and not DFT (194 atoms): 3 s on one shared H100.", "rev-vdW-DF2 relaxation of a slab in our DFT code, 5 runs (194 atoms): 409 to 656 s each on 16 vCPUs (AMD EPYC).", "rev-vdW-DF2 single point on a slab in our DFT code, with a search for lower electronic states, 2 runs (194 atoms): 76 to 832 s each on 16 vCPUs (AMD EPYC).", "a search for a fragment's poses with the learned potential PET-MAD (159 atoms): 2,742 s on 16 vCPUs (AMD EPYC).", "a search for a step's saddles with the learned potential PET-MAD, 3 runs (159 to 209 atoms): 2,851 to 6,834 s each on 16 vCPUs (AMD EPYC, Intel Xeon).", "a search for a fragment's poses among spectators with the learned potential PET-MAD (209 atoms): 7,524 s on 16 vCPUs (Intel Xeon).", "rev-vdW-DF2 search for a saddle and its ends in our DFT code, with the learned potential PET-MAD choosing the steps, 2 runs (209 atoms): 1,424 to 4,847 s each on 16 vCPUs (AMD EPYC, Intel Xeon).", "r²SCAN+rVV10 single point on a slab in our DFT code, with a search for lower electronic states (194 atoms): 447 s on 16 vCPUs (AMD EPYC).", "optB88-vdW single point on a slab in our DFT code, with a search for lower electronic states (194 atoms): 108 s on 16 vCPUs (AMD EPYC).", "RPBE single point on a slab in our DFT code, with a search for lower electronic states (194 atoms): 113 s on 16 vCPUs (AMD EPYC).", "rev-vdW-DF2 single point on a slab in our DFT code, with a search for lower electronic states (209 atoms): 485 s on 32 vCPUs (Intel Xeon).", "r²SCAN+rVV10 single point on a slab in our DFT code, with a search for lower electronic states (209 atoms): 212 s on 32 vCPUs (AMD EPYC).", "optB88-vdW single point on a slab in our DFT code, with a search for lower electronic states (209 atoms): 57 s on 32 vCPUs (AMD EPYC).", "RPBE single point on a slab in our DFT code, with a search for lower electronic states (209 atoms): 111 s on 32 vCPUs (Intel Xeon).", "rev-vdW-DF2 force constants of an adsorbate by finite differences in our DFT code, 3 runs (209 atoms): 848 to 1,655 s each on 16 vCPUs (AMD EPYC, Intel Xeon)."]}